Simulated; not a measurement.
{"material": "amorphous SiO₂/largely crystalline HfO₂ with an oxide layer of 50% Lu and 50% Ti", "family": "dipole layers between amorphous silica and largely crystalline hafnia", "design": {"dopant": "Lu", "codopant": "Ti", "share": 50}, "added_cations_1e14_per_cm2": {"Lu": 3.63, "Ti": 3.63}, "method": "Learned potentials made this structure. NEP89 quenched the two films, and PET-MAD relaxed them, and then, with every mass set to 25 u, melted the middle of the stack at 5000 K, held it at 3200 K for 4.5 ps, cooled it to 1400 K in 9 ps and then to 100 K, and relaxed it. r²SCAN at 500 eV (PAW, Γ point, dipole correction) then relaxed it for up to 12 steps, towards 0.12 eV/Å. Atoms tagged 0 stayed where the potentials put them, and those tagged 2 moved as one body. The undoped stacks' and crystalline oxides' values were calculated beforehand in the DFT code, with the same PAW files. A threshold shift is the vacuum step of a blank, which is the same stack with a layer of HfO₂, less this stack's.", "check_against_measurements": "This method missed its check: for six elements, differences between mean shifts were 0.32 V off, where 0.25 was allowed and predicting no change gives 0.44. That supports a large change's direction, and not its size. The other quantities are unchecked. No measured shift was compared for Lu. Measured with Ti alone, in other stacks: about +0.25 V for 1 nm of its oxide (Maeng et al., Applied Physics Letters 96, 082905, 2010).", "limits": "There is no silicon channel, gate metal or fixed charge, and the layer was put at the interface by hand. The potentials have no explicit long-range electrostatics. PET-MAD's energies favour large dipoles more than r²SCAN's do, so it probably exaggerates differences between layers. The slab's free faces can set its gap. The melt's height is fixed by an assumed volume for each oxide, which the added thickness mostly repeats.", "note": "This is one small glass. Its step scatters from glass to glass by 0.6 to 1.2 V, depending on the layer, so only the mean of many is a prediction. A state's shares are as the DFT code divides it among the atoms, and another division would give other shares.", "zero_of_the_shifts": "The blank only adds HfO₂ to HfO₂, which should shift nothing, yet its vacuum step lies 0.26 ± 0.05 V from that of the stack with no layer, for an unknown cause. So the zero of these shifts is unsure by about that much, and those from the blank were mostly more negative than the measured ones. This layer's mean shift is negative from the blank and positive from the stack with no layer, so the calculation doesn't show which way it moves a threshold.", "threshold_shift_of_all_cells_V": {"mean": -0.128, "standard_error": 0.069, "cells": 127, "mean_from_the_stack_with_no_layer": 0.135}, "r2SCAN": {"vacuum_step_hafnia_less_silica_eV": -0.175, "slab_gap_eV": 2.762, "highest_filled_state_shares": {"O": 0.92, "Si": 0.0, "Hf": 0.06, "Lu": 0.02, "Ti": 0.0}, "lowest_empty_state_shares": {"O": 0.22, "Si": 0.0, "Hf": 0.01, "Lu": 0.01, "Ti": 0.76}, "threshold_shift_V": -0.279, "largest_force_left_eV_per_angstrom": 0.118, "dopants": {"Lu": {"effective_coordination_number": 5.83, "oxygen_bond_angstrom": 2.242, "share_of_its_oxygens_on_Si": 0.38, "share_of_its_oxygens_on_Hf": 0.71}, "Ti": {"effective_coordination_number": 4.13, "oxygen_bond_angstrom": 1.863, "share_of_its_oxygens_on_Si": 0.2, "share_of_its_oxygens_on_Hf": 0.6}}, "Si_O_Si_bridges": 42, "oxygens_on_one_Si": 12, "O_O_bonds": 0}, "structure_from_the_learned_potentials": {"cell_angstrom": [10.5, 10.5, 29.0], "elements": "O O Si Si Si O O O Si O O Si O O Si O Si O Si Si O O O O O Si O Si O O O O Si O Si Si O O Si O O O O Si O O O O O O Si O O Si O O O O O O Si O Si O Si Si O O O Si Si O O O O O O O Hf O O Hf O Hf O Hf Hf O Hf O Hf Hf O O Hf O O O Hf O O O O O O Hf O O Hf O O Hf O O Hf O Hf O Hf O Hf Hf Hf O Hf O Hf O O O Hf O O O O O O O O O Hf O O Hf O Lu O O O Ti Ti O O Lu O O Lu O O O Lu O Ti Ti O O", "tags": "1110001110011001101110100001111000000010001001111010111100111110101110002211112111212211122112112221222112211121111121111221221112121211221111121111111111111111111111", "positions_angstrom": [[3.5, 9.467, 12.447], [9.429, 0.668, 10.569], [0.864, 6.696, 10.76], [5.177, 0.056, 6.791], [10.236, 8.836, 7.177], [8.065, 0.122, 8.49], [1.583, 0.289, 11.319], [3.431, 9.286, 9.862], [5.636, 8.272, 14.913], [1.141, 4.42, 7.57], [4.697, 5.555, 5.61], [1.42, 1.901, 11.514], [5.802, 9.201, 13.6], [2.021, 5.082, 5.206], [1.091, 3.98, 6.004], [1.494, 8.13, 11.229], [7.938, 9.615, 16.206], [6.965, 6.523, 6.754], [9.018, 9.966, 9.603], [4.564, 4.162, 9.128], [1.031, 6.448, 9.159], [5.476, 10.496, 8.354], [8.017, 6.732, 9.162], [4.266, 1.364, 6.392], [8.49, 2.088, 6.761], [3.159, 6.142, 5.736], [2.283, 10.496, 5.42], [4.695, 10.33, 9.765], [1.636, 5.47, 11.421], [1.722, 2.587, 10.044], [3.272, 5.134, 9.484], [9.384, 10.019, 6.381], [2.674, 8.983, 5.934], [4.204, 9.258, 6.511], [2.622, 1.268, 6.404], [8.585, 3.684, 6.417], [8.774, 4.814, 7.598], [2.877, 6.382, 7.323], [2.839, 1.925, 9.101], [6.706, 0.15, 6.184], [2.934, 7.616, 5.052], [1.292, 8.655, 6.765], [8.229, 1.609, 12.893], [8.154, 0.487, 6.912], [1.854, 2.555, 5.825], [8.316, 8.879, 10.564], [3.733, 3.017, 8.333], [6.459, 8.911, 16.149], [4.98, 3.814, 10.676], [9.471, 7.399, 6.984], [4.983, 10.122, 12.583], [7.084, 4.106, 5.826], [7.185, 6.852, 11.702], [8.972, 1.947, 11.452], [5.651, 10.122, 11.068], [4.791, 5.952, 12.554], [10.009, 3.853, 5.571], [5.543, 4.683, 7.974], [6.353, 6.854, 14.38], [9.784, 6.731, 11.146], [8.342, 7.268, 10.645], [2.058, 5.551, 16.129], [2.457, 9.411, 11.202], [2.164, 1.002, 7.964], [6.385, 6.135, 12.894], [2.068, 5.464, 8.386], [10.462, 2.448, 11.932], [3.929, 1.228, 10.069], [8.179, 10.446, 14.881], [8.352, 6.4, 7.616], [6.032, 5.204, 6.5], [10.206, 9.215, 8.757], [9.38, 3.302, 22.303], [1.874, 10.163, 21.685], [0.331, 0.419, 18.149], [7.629, 4.392, 20.365], [2.493, 3.302, 18.222], [4.5, 3.69, 13.646], [3.316, 8.563, 22.133], [2.53, 2.6, 12.475], [10.137, 5.072, 20.285], [8.316, 8.235, 18.598], [9.958, 8.646, 23.948], [5.784, 3.544, 20.802], [1.905, 1.568, 23.61], [3.086, 1.526, 21.947], [6.115, 3.468, 16.885], [4.998, 5.573, 21.028], [8.589, 4.85, 18.688], [4.134, 3.345, 22.099], [8.691, 1.384, 22.099], [0.52, 10.37, 20.062], [4.706, 2.024, 16.457], [6.815, 4.719, 22.844], [5.811, 10.474, 20.906], [9.549, 1.492, 20.128], [9.771, 6.996, 22.062], [7.217, 7.71, 23.874], [5.942, 6.583, 22.923], [7.796, 4.93, 16.559], [9.885, 10.138, 21.808], [1.509, 3.518, 21.81], [1.986, 8.614, 23.763], [6.899, 1.856, 21.221], [4.166, 7.864, 15.372], [0.631, 6.889, 23.523], [1.728, 6.778, 21.824], [2.015, 1.581, 20.082], [3.27, 5.246, 17.954], [4.7, 4.833, 16.452], [1.897, 4.994, 23.832], [3.811, 1.643, 18.503], [10.006, 1.342, 16.053], [7.627, 2.927, 18.13], [9.223, 1.616, 18.031], [1.467, 8.825, 19.345], [8.724, 5.206, 22.064], [6.81, 9.022, 19.721], [1.1, 3.479, 19.72], [2.055, 3.061, 15.354], [0.776, 6.931, 19.86], [3.028, 5.139, 22.124], [0.516, 3.351, 23.504], [4.518, 6.835, 18.246], [8.387, 8.506, 22.47], [9.9, 1.386, 23.791], [3.285, 4.502, 11.976], [1.855, 6.747, 18.16], [10.169, 3.485, 18.232], [7.384, 10.3, 22.467], [3.613, 2.029, 14.606], [9.921, 5.177, 23.844], [4.997, 1.147, 13.16], [5.401, 8.354, 21.686], [7.412, 6.901, 21.443], [3.541, 7.923, 20.258], [3.946, 6.73, 23.185], [4.312, 10.487, 22.371], [4.56, 10.242, 19.111], [9.654, 8.582, 19.962], [5.594, 7.224, 19.925], [5.11, 3.614, 18.77], [4.639, 1.73, 20.412], [0.692, 10.236, 23.397], [8.951, 8.387, 16.582], [0.369, 7.14, 16.53], [2.269, 0.58, 14.766], [7.245, 6.548, 18.756], [1.332, 8.958, 16.3], [8.735, 1.724, 14.705], [8.504, 4.732, 14.893], [9.782, 3.447, 14.542], [2.35, 5.11, 19.992], [3.956, 5.826, 14.777], [7.334, 2.746, 15.243], [9.786, 6.595, 18.303], [6.321, 2.885, 12.385], [8.004, 10.43, 17.633], [2.763, 0.344, 17.408], [7.838, 2.88, 10.843], [3.231, 8.717, 18.174], [9.979, 5.829, 15.044], [1.299, 0.225, 16.297], [1.105, 4.457, 14.889], [7.232, 4.769, 13.31], [2.251, 5.131, 13.677]]}, "structure_after_r2SCAN": {"cell_angstrom": [10.5, 10.5, 29.0], "elements": "O O Si Si Si O O O Si O O Si O O Si O Si O Si Si O O O O O Si O Si O O O O Si O Si Si O O Si O O O O Si O O O O O O Si O O Si O O O O O O Si O Si O Si Si O O O Si Si O O O O O O O Hf O O Hf O Hf O Hf Hf O Hf O Hf Hf O O Hf O O O Hf O O O O O O Hf O O Hf O O Hf O O Hf O Hf O Hf O Hf Hf Hf O Hf O Hf O O O Hf O O O O O O O O O Hf O O Hf O Lu O O O Ti Ti O O Lu O O Lu O O O Lu O Ti Ti O O", "tags": "1110001110011001101110100001111000000010001001111010111100111110101110002211112111212211122112112221222112211121111121111221221112121211221111121111111111111111111111", "positions_angstrom": [[3.523, 9.464, 12.434], [9.468, 0.697, 10.527], [0.88, 6.686, 10.76], [5.177, 0.056, 6.791], [10.236, 8.836, 7.177], [8.065, 0.122, 8.49], [1.592, 0.271, 11.313], [3.438, 9.273, 9.852], [5.678, 8.248, 14.903], [1.141, 4.42, 7.57], [4.697, 5.555, 5.61], [1.449, 1.883, 11.508], [5.823, 9.18, 13.59], [2.021, 5.082, 5.206], [1.091, 3.98, 6.004], [1.51, 8.117, 11.235], [8.001, 9.578, 16.167], [6.965, 6.523, 6.754], [9.031, 9.977, 9.6], [4.573, 4.14, 9.123], [1.041, 6.456, 9.153], [5.476, 10.496, 8.354], [8.028, 6.748, 9.154], [4.266, 1.364, 6.392], [8.49, 2.088, 6.761], [3.159, 6.142, 5.736], [2.283, 10.496, 5.42], [4.7, 10.318, 9.765], [1.654, 5.45, 11.392], [1.728, 2.579, 10.038], [3.278, 5.108, 9.465], [9.384, 10.019, 6.381], [2.674, 8.983, 5.934], [4.204, 9.258, 6.511], [2.622, 1.268, 6.404], [8.585, 3.684, 6.417], [8.774, 4.814, 7.598], [2.877, 6.382, 7.323], [2.848, 1.918, 9.1], [6.706, 0.15, 6.184], [2.934, 7.616, 5.052], [1.292, 8.655, 6.765], [8.257, 1.565, 12.848], [8.154, 0.487, 6.912], [1.854, 2.555, 5.825], [8.345, 8.892, 10.57], [3.746, 2.998, 8.323], [6.519, 8.879, 16.126], [5.002, 3.788, 10.658], [9.471, 7.399, 6.984], [5.012, 10.104, 12.572], [7.084, 4.106, 5.826], [7.192, 6.871, 11.677], [9.011, 1.958, 11.434], [5.669, 10.111, 11.055], [4.812, 5.949, 12.518], [10.009, 3.853, 5.571], [5.543, 4.683, 7.974], [6.388, 6.842, 14.351], [9.797, 6.727, 11.138], [8.362, 7.281, 10.64], [2.108, 5.528, 16.077], [2.472, 9.396, 11.198], [2.164, 1.002, 7.964], [6.404, 6.134, 12.862], [2.068, 5.464, 8.386], [10.498, 2.432, 11.945], [3.928, 1.213, 10.067], [8.202, 10.427, 14.846], [8.352, 6.4, 7.616], [6.032, 5.204, 6.5], [10.206, 9.215, 8.757], [9.473, 3.258, 22.251], [1.967, 10.118, 21.632], [0.42, 0.392, 18.094], [7.728, 4.335, 20.301], [2.592, 3.261, 18.179], [4.536, 3.684, 13.621], [3.409, 8.519, 22.081], [2.579, 2.571, 12.446], [10.231, 5.041, 20.232], [8.408, 8.201, 18.55], [10.051, 8.602, 23.896], [5.881, 3.5, 20.764], [1.998, 1.524, 23.557], [3.178, 1.482, 21.894], [6.177, 3.44, 16.835], [5.101, 5.538, 20.983], [8.675, 4.815, 18.637], [4.227, 3.3, 22.047], [8.784, 1.339, 22.047], [0.618, 10.335, 20.015], [4.781, 1.984, 16.408], [6.908, 4.675, 22.792], [5.906, 10.434, 20.867], [9.614, 1.434, 20.069], [9.864, 6.952, 22.01], [7.31, 7.665, 23.822], [6.035, 6.539, 22.871], [7.866, 4.886, 16.5], [9.978, 10.094, 21.756], [1.602, 3.474, 21.758], [2.078, 8.57, 23.711], [6.983, 1.82, 21.199], [4.213, 7.834, 15.37], [0.724, 6.845, 23.471], [1.821, 6.734, 21.772], [2.097, 1.538, 20.036], [3.353, 5.217, 17.929], [4.751, 4.788, 16.397], [1.99, 4.949, 23.78], [3.902, 1.596, 18.453], [10.042, 1.318, 16.002], [7.709, 2.873, 18.048], [9.301, 1.582, 17.993], [1.556, 8.796, 19.305], [8.817, 5.162, 22.012], [6.921, 8.986, 19.689], [1.196, 3.44, 19.668], [2.116, 3.044, 15.317], [0.856, 6.903, 19.817], [3.121, 5.095, 22.072], [0.609, 3.307, 23.452], [4.612, 6.787, 18.205], [8.48, 8.462, 22.417], [9.993, 1.342, 23.739], [3.312, 4.478, 11.949], [1.938, 6.713, 18.116], [10.258, 3.438, 18.192], [7.477, 10.255, 22.415], [3.669, 2.008, 14.593], [10.014, 5.133, 23.792], [5.04, 1.127, 13.141], [5.494, 8.31, 21.634], [7.502, 6.86, 21.389], [3.626, 7.882, 20.212], [4.039, 6.685, 23.132], [4.405, 10.443, 22.319], [4.662, 10.197, 19.058], [9.75, 8.518, 19.915], [5.694, 7.184, 19.881], [5.209, 3.586, 18.717], [4.729, 1.691, 20.36], [0.785, 10.192, 23.345], [9.021, 8.349, 16.507], [0.444, 7.105, 16.474], [2.339, 0.561, 14.734], [7.338, 6.512, 18.708], [1.402, 8.934, 16.25], [8.759, 1.701, 14.668], [8.557, 4.736, 14.835], [9.812, 3.43, 14.52], [2.452, 5.068, 19.941], [3.974, 5.794, 14.751], [7.327, 2.728, 15.126], [9.865, 6.557, 18.24], [6.377, 2.871, 12.41], [8.089, 10.376, 17.599], [2.849, 0.306, 17.364], [7.892, 2.921, 10.844], [3.32, 8.674, 18.122], [10.032, 5.819, 14.975], [1.369, 0.195, 16.266], [1.15, 4.426, 14.852], [7.262, 4.778, 13.264], [2.275, 5.107, 13.629]]}, "run_times": ["melt and quench of 2 cells with the learned potential PET-MAD, 64 runs (166 atoms): 2,174 to 5,168 s each on 4 vCPUs (AMD EPYC, Intel Xeon).", "r²SCAN relaxation, 128 runs (166 atoms): 127 to 1,199 s each on 16 vCPUs (AMD EPYC, Intel Xeon).", "HSE06 single point, 3 runs (166 atoms): 508 to 997 s each on 16 vCPUs (AMD EPYC, Intel Xeon)."]}